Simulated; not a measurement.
{"formula": "WMoTe4", "space_group": "Cmm2", "property": "Bader charges", "method": {"name": "r²SCAN+rVV10, with Bader's analysis of the density", "program": "our DFT code", "known_error": "In our tests on over 100 crystals, our DFT code's and VASP's mean charges of an element differed by 0.01 e in the median, and by about 0.3 e at most, in perchlorates, where our DFT code's match a calculation with all the electrons."}, "notes": ["A Bader charge is not an oxidation state: in a salt it's usually smaller, and in an alloy it also counts how the atoms share the space.", "Our own script averages the atoms' charges, and gives any maximum of the density on a bond between two like atoms of a non-metal or metalloid to those atoms.", "The values leave out spin–orbit coupling.", "The remaining notes are on the crystal's structure and ground state.", "Without spin–orbit coupling, a narrow gap in r²SCAN+rVV10 of a compound of Sb, Te, Hg or Tl can be too wide as well as too narrow.", "With spin–orbit coupling a gap in r²SCAN+rVV10 is usually too narrow, so it needn't be nearer the real one than the gap without."], "caution": "The crystal's structure or ground state is in some doubt; see the notes after the results.", "structure": {"cell": {"a": 3.553, "b": 14.522, "c": 6.121}, "sites": [["W", "2a", 0, 0, 0], ["Mo", "2b", 0, 0.5, 0.4983], ["Te", "4e", 0, 0.1238, 0.3332], ["Te", "4e", 0, 0.3766, 0.8327]], "relaxed_in": "r²SCAN+rVV10", "starting_structure": "a calculated one from the Open Quantum Materials Database"}, "values": {"mean_charges_e": {"W": 0.73, "Mo": 0.68, "Te": -0.35}, "mean_basin_volumes_Å3": {"W": 16.9, "Mo": 16.0, "Te": 31.2}}, "ground_state": {"method": "r²SCAN+rVV10", "program": "our DFT code", "energy_above_hull_meV_per_atom": 25, "magnetic_order": "none"}, "notes_on_the_results": {"notes": ["The remaining notes are on the crystal's structure and ground state.", "Another structure of this formula, one from Alexandria in space group Cm, lies 16 meV per atom below the crystal."]}, "run_times": {"this_property": ["Our DFT code, r²SCAN+rVV10 single point with Bader charges (6 atoms, 240 k-points): 25 s on 4 vCPUs (AMD EPYC)."]}}